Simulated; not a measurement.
{"series": "Ions by the loss of Cl from GeCl₄₋ₙIₙ, in the gas", "what_changes": "the number of Cl ligands that I replaces, n", "about": "These values are gathered from the members' own records, and the series may have further members that aren't given here. A pair of members is compared in the methods that have both. The methods disagree on it if two put it in opposite orders, each by more than any stated margin, and it's otherwise too close to tell if one is within that margin. Signs are counted likewise. A percentage is null where the mean size is within the margin. Agreement between methods doesn't show that they're right.", "quantities": [{"quantity": "the threshold at 0 K of dissociative attachment, with the electron on what is lost, in eV", "methods_and_checks": ["A threshold is the least energy that an electron has to bring for the parts at rest, with no barrier or resonance calculated, and a negative one means that the step gives out energy. Single points in PySCF, in a triple-zeta basis with diffuse functions (quadruple zeta for CCSD(T)), on ωB97X-D3(BJ) structures, with a shared spin–orbit shift and, unless the value is vertical, zero-point energy. A member may never have been made. Each ion has the lowest form that any start reached. Other isomers weren't searched for, and may lie lower. Thresholds of attachment aren't checked against measurements."], "members": [{"member": "e⁻ + GeCl4 → GeCl3 + Cl⁻", "ωB97M-V": 0.18, "PBE0-D3(BJ)": 0.19, "r²SCAN-D4": 0.11, "B2GP-PLYP-D3(BJ)": 0.25, "CCSD(T)": 0.31}, {"member": "e⁻ + GeCl3I → GeCl2I + Cl⁻", "ωB97M-V": 0.07, "PBE0-D3(BJ)": 0.08, "r²SCAN-D4": 0.0, "B2GP-PLYP-D3(BJ)": 0.14, "CCSD(T)": 0.19}, {"member": "e⁻ + GeCl2I2 → GeClI2 + Cl⁻", "ωB97M-V": -0.01, "PBE0-D3(BJ)": -0.01, "r²SCAN-D4": -0.1, "B2GP-PLYP-D3(BJ)": 0.04, "CCSD(T)": 0.08}, {"member": "e⁻ + GeClI3 → GeI3 + Cl⁻", "ωB97M-V": -0.08, "PBE0-D3(BJ)": -0.09, "r²SCAN-D4": -0.18, "B2GP-PLYP-D3(BJ)": -0.04, "CCSD(T)": -0.01}], "agreement": {"margin": 0.05, "all methods": {"on_each_member's_sign": {"agree": 1, "disagree": 1, "too_close_to_tell": 2}, "on_each_pair's_order": {"agree": 6, "disagree": 0}}, "PBE0-D3(BJ) against ωB97M-V": {"on_each_member's_sign": {"agree": 3, "disagree": 0, "too_close_to_tell": 1}, "on_each_pair's_order": {"agree": 6, "disagree": 0}, "mean_difference": 0.0025, "mean_absolute_difference_as_percent_of_the_mean_size": 8.8, "mean_absolute_difference_in_changes_between_members_as_percent_of_their_mean_size": 8.1}, "r²SCAN-D4 against ωB97M-V": {"on_each_member's_sign": {"agree": 2, "disagree": 0, "too_close_to_tell": 2}, "on_each_pair's_order": {"agree": 6, "disagree": 0}, "mean_difference": -0.0825, "mean_absolute_difference_as_percent_of_the_mean_size": 97.1, "mean_absolute_difference_in_changes_between_members_as_percent_of_their_mean_size": 12.8}, "B2GP-PLYP-D3(BJ) against ωB97M-V": {"on_each_member's_sign": {"agree": 2, "disagree": 0, "too_close_to_tell": 2}, "on_each_pair's_order": {"agree": 6, "disagree": 0}, "mean_difference": 0.0575, "mean_absolute_difference_as_percent_of_the_mean_size": 67.6, "mean_absolute_difference_in_changes_between_members_as_percent_of_their_mean_size": 12.8}, "CCSD(T) against ωB97M-V": {"on_each_member's_sign": {"agree": 2, "disagree": 0, "too_close_to_tell": 2}, "on_each_pair's_order": {"agree": 6, "disagree": 0}, "mean_difference": 0.103, "mean_absolute_difference_as_percent_of_the_mean_size": 120.6, "mean_absolute_difference_in_changes_between_members_as_percent_of_their_mean_size": 24.4}}}, {"quantity": "the threshold at 0 K of dissociative ionisation, in eV", "methods_and_checks": ["A threshold is the least energy that an electron has to bring for the parts at rest, with no barrier or resonance calculated, and a negative one means that the step gives out energy. Single points in PySCF, in a triple-zeta basis with diffuse functions (quadruple zeta for CCSD(T)), on ωB97X-D3(BJ) structures, with a shared spin–orbit shift and, unless the value is vertical, zero-point energy. A member may never have been made. Each ion has the lowest form that any start reached. Other isomers weren't searched for, and may lie lower. The check that follows covers only the members that are marked as within it. On 16 measured thresholds of dissociative ionisation (of halomethanes, three hydrides and three carbonyls), ωB97M-V is off by a mean of 0.25 eV (2.1%), which passes the limit of 3% that was set beforehand, as do its trends."], "members": [{"member": "e⁻ + GeCl4 → GeCl3⁺ + Cl + 2 e⁻", "ωB97M-V": 12.26, "PBE0-D3(BJ)": 12.24, "r²SCAN-D4": 12.28, "B2GP-PLYP-D3(BJ)": 12.22, "CCSD(T)": 12.27}, {"member": "e⁻ + GeCl3I → GeCl2I⁺ + Cl + 2 e⁻", "ωB97M-V": 11.82, "PBE0-D3(BJ)": 11.78, "r²SCAN-D4": 11.8, "B2GP-PLYP-D3(BJ)": 11.73, "CCSD(T)": 11.79}, {"member": "e⁻ + GeCl2I2 → GeClI2⁺ + Cl + 2 e⁻", "ωB97M-V": 11.46, "PBE0-D3(BJ)": 11.39, "r²SCAN-D4": 11.4, "B2GP-PLYP-D3(BJ)": 11.33, "CCSD(T)": 11.39}, {"member": "e⁻ + GeClI3 → GeI3⁺ + Cl + 2 e⁻", "ωB97M-V": 11.16, "PBE0-D3(BJ)": 11.06, "r²SCAN-D4": 11.05, "B2GP-PLYP-D3(BJ)": 10.99, "CCSD(T)": 11.06}], "agreement": {"margin": 0.05, "all methods": {"on_each_member's_sign": {"agree": 4, "disagree": 0}, "on_each_pair's_order": {"agree": 6, "disagree": 0}}, "PBE0-D3(BJ) against ωB97M-V": {"on_each_member's_sign": {"agree": 4, "disagree": 0}, "on_each_pair's_order": {"agree": 6, "disagree": 0}, "mean_difference": -0.0575, "mean_absolute_difference_as_percent_of_the_mean_size": 0.5, "mean_absolute_difference_in_changes_between_members_as_percent_of_their_mean_size": 7.4}, "r²SCAN-D4 against ωB97M-V": {"on_each_member's_sign": {"agree": 4, "disagree": 0}, "on_each_pair's_order": {"agree": 6, "disagree": 0}, "mean_difference": -0.0425, "mean_absolute_difference_as_percent_of_the_mean_size": 0.4, "mean_absolute_difference_in_changes_between_members_as_percent_of_their_mean_size": 11.7}, "B2GP-PLYP-D3(BJ) against ωB97M-V": {"on_each_member's_sign": {"agree": 4, "disagree": 0}, "on_each_pair's_order": {"agree": 6, "disagree": 0}, "mean_difference": -0.107, "mean_absolute_difference_as_percent_of_the_mean_size": 0.9, "mean_absolute_difference_in_changes_between_members_as_percent_of_their_mean_size": 11.7}, "CCSD(T) against ωB97M-V": {"on_each_member's_sign": {"agree": 4, "disagree": 0}, "on_each_pair's_order": {"agree": 6, "disagree": 0}, "mean_difference": -0.0475, "mean_absolute_difference_as_percent_of_the_mean_size": 0.4, "mean_absolute_difference_in_changes_between_members_as_percent_of_their_mean_size": 10.1}}}, {"quantity": "the threshold at 0 K of dissociative attachment, with the electron on what remains, in eV", "methods_and_checks": ["A threshold is the least energy that an electron has to bring for the parts at rest, with no barrier or resonance calculated, and a negative one means that the step gives out energy. Single points in PySCF, in a triple-zeta basis with diffuse functions (quadruple zeta for CCSD(T)), on ωB97X-D3(BJ) structures, with a shared spin–orbit shift and, unless the value is vertical, zero-point energy. A member may never have been made. Each ion has the lowest form that any start reached. Other isomers weren't searched for, and may lie lower. Thresholds of attachment aren't checked against measurements."], "members": [{"member": "e⁻ + GeCl4 → GeCl3⁻ + Cl", "ωB97M-V": -0.1, "PBE0-D3(BJ)": -0.03, "r²SCAN-D4": -0.03, "B2GP-PLYP-D3(BJ)": -0.05, "CCSD(T)": -0.01}, {"member": "e⁻ + GeCl3I → GeCl2I⁻ + Cl", "ωB97M-V": -0.19, "PBE0-D3(BJ)": -0.12, "r²SCAN-D4": -0.12, "B2GP-PLYP-D3(BJ)": -0.12, "CCSD(T)": -0.11}, {"member": "e⁻ + GeCl2I2 → GeClI2⁻ + Cl", "ωB97M-V": -0.25, "PBE0-D3(BJ)": -0.18, "r²SCAN-D4": -0.19, "B2GP-PLYP-D3(BJ)": -0.18, "CCSD(T)": -0.19}, {"member": "e⁻ + GeClI3 → GeI3⁻ + Cl", "ωB97M-V": -0.31, "PBE0-D3(BJ)": -0.24, "r²SCAN-D4": -0.25, "B2GP-PLYP-D3(BJ)": -0.22, "CCSD(T)": -0.26}], "agreement": {"margin": 0.05, "all methods": {"on_each_member's_sign": {"agree": 3, "disagree": 0, "too_close_to_tell": 1}, "on_each_pair's_order": {"agree": 5, "disagree": 0, "too_close_to_tell": 1}}, "PBE0-D3(BJ) against ωB97M-V": {"on_each_member's_sign": {"agree": 3, "disagree": 0, "too_close_to_tell": 1}, "on_each_pair's_order": {"agree": 6, "disagree": 0}, "mean_difference": 0.07, "mean_absolute_difference_as_percent_of_the_mean_size": 32.9, "mean_absolute_difference_in_changes_between_members_as_percent_of_their_mean_size": 0.0}, "r²SCAN-D4 against ωB97M-V": {"on_each_member's_sign": {"agree": 3, "disagree": 0, "too_close_to_tell": 1}, "on_each_pair's_order": {"agree": 6, "disagree": 0}, "mean_difference": 0.065, "mean_absolute_difference_as_percent_of_the_mean_size": 30.6, "mean_absolute_difference_in_changes_between_members_as_percent_of_their_mean_size": 5.8}, "B2GP-PLYP-D3(BJ) against ωB97M-V": {"on_each_member's_sign": {"agree": 3, "disagree": 0, "too_close_to_tell": 1}, "on_each_pair's_order": {"agree": 5, "disagree": 0, "too_close_to_tell": 1}, "mean_difference": 0.07, "mean_absolute_difference_as_percent_of_the_mean_size": 32.9, "mean_absolute_difference_in_changes_between_members_as_percent_of_their_mean_size": 17.4}, "CCSD(T) against ωB97M-V": {"on_each_member's_sign": {"agree": 3, "disagree": 0, "too_close_to_tell": 1}, "on_each_pair's_order": {"agree": 6, "disagree": 0}, "mean_difference": 0.07, "mean_absolute_difference_as_percent_of_the_mean_size": 32.9, "mean_absolute_difference_in_changes_between_members_as_percent_of_their_mean_size": 20.3}}}]}